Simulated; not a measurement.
{"formula": "ThRhSb", "space_group": "F-43m", "property": "surface energy and band edges", "of": {"face": "(1 1 1)", "terminations": ["Sb, with Rh at 0.96 Å beneath it as cut", "Th, with Rh at 0.96 Å beneath it as cut"]}, "method": {"name": "r²SCAN+rVV10 on a slab, with HSE06 for the band edges that are marked so", "program": "dft", "known_error": "In our tests on ten faces, ionisation energies were on average 0.4 eV off in HSE06 and 0.8 in r²SCAN, and up to 1.1 and 1.7 too low (MgO), and seven faces' affinities 0.3 and 0.4 eV off on average, and up to 0.9 and 1.2; the surface energy is untested."}, "notes": ["The band edges given are the crystal's own.", "The surface stress is rough: in our test on one face of a metal, it went from 0.8 to 1.9 N/m with the mesh and the thickness.", "The cut breaks 15.5 Th–Sb (3.34 Å), 5.2 Rh–Sb (2.89 Å) and 5.2 Th–Rh (2.89 Å) bonds per nm², for the two new faces together.", "The slab's two sides differ, so its energy and stress are their means, and any pair of numbers is in the order of the terminations.", "The slab is bare and stoichiometric. A learned potential (PET-OMat) chose its cut and starting positions, from which r²SCAN+rVV10 relaxed it, with its middle held. A reconstruction may have been missed.", "The values leave out spin–orbit coupling.", "The remaining notes are on the crystal's structure and ground state.", "Without spin–orbit coupling, a narrow gap in r²SCAN+rVV10 of a compound of Sb, Te, Hg or Tl can be too wide as well as too narrow."], "caution": "Some of these results are doubtful; see the notes after them.", "values": {"mean_surface_energy_J_per_m2": 1.86, "ionisation_energy_eV": [5.39, 2.98], "electron_affinity_eV": [4.48, 2.08], "ionisation_energy_hse06_eV": [5.39, 3.08], "electron_affinity_hse06_eV": [4.2, 1.9], "work_function_eV": [4.98, 2.58], "mean_tensile_surface_stress_averaged_over_directions_N_per_m": 1.5, "outer_atoms_move_out_from_slab_middle_A": [{"Sb": -0.21}, {"Th": -0.01}]}, "structure": {"cell": {"a": 6.679}, "sites": [["Th", "4a", 0, 0, 0], ["Rh", "4c", 0.25, 0.25, 0.25], ["Sb", "4b", 0.5, 0.5, 0.5]], "relaxed_in": "r²SCAN+rVV10", "starting_structure": "a calculated one from the Materials Project", "slab": {"atoms": 18, "thickness_A": 23.1, "surface_cell": {"a": 4.72, "b": 4.72, "gamma": 120.0}}}, "ground_state": {"method": "r²SCAN+rVV10", "program": "dft", "energy_above_hull_meV_per_atom": 0, "magnetic_order": "none"}, "notes_on_the_results": {"notes": ["The slab has no gap, because its faces have states of their own or charge passes between them. Moments or a larger reconstruction could open a gap and lower the energy.", "The band edges in HSE06 rest on its gap for the crystal, of 1.19 eV. In our tests on eight semiconductors of Ru or Ir, HSE06's gaps were 0.3 eV wider than measured on average, and r²SCAN's were the nearer in six.", "HSE06 was run on a mesh that is coarse for a slab with no gap, so its band edges are less sure.", "Another cut of this face, which the learned potential puts about as low or lower, wasn't calculated to the end or failed a check."]}, "run_times": {"this_property": ["The learned potential PET-OMat, first guess at the structure, which DFT may not use (3 atoms): 7 s on 4 vCPUs (AMD EPYC).", "The learned potential PET-OMat, screening and relaxations of candidate slabs, 3 runs (at most 128 atoms): from 20 s (1 face) to 84 s (8 faces) on 16 vCPUs (AMD EPYC), summing to 2.3 min.", "r²SCAN+rVV10 relaxation in a fixed cell, 10 runs (cell with vacuum): from 14 s (12 atoms, 25 k-points, 5 steps) to 56 s (21 atoms, 64 k-points, 5 steps) on 16 vCPUs (AMD EPYC), summing to 5.2 min.", "r²SCAN+rVV10 single point, 14 runs: from 16 s (12 atoms, 144 k-points, cell with vacuum) to 1.9 min (36 atoms, 84 k-points, cell with vacuum) on 16 vCPUs, summing to 9.3 min.", "r²SCAN+rVV10 single point, 12 runs: from 9 s (3 atoms, 450 k-points) to 42 s (3 atoms, 2,448 k-points) on 4 vCPUs (AMD EPYC), summing to 4.7 min.", "r²SCAN+rVV10 single point with band energies, 2 runs (cell with vacuum): 55 s (30 atoms, 30 k-points, bands at 22 k-points) and 65 s (42 atoms, 25 k-points, bands at 16 k-points) on 16 vCPUs (AMD EPYC).", "r²SCAN+rVV10 single point with band energies (3 atoms, 6×6×6 k-mesh, bands at 1 k-point): 5 s on 4 vCPUs (AMD EPYC).", "HSE06 single point with band energies (3 atoms, 6×6×6 k-mesh, bands at 3 k-points): 14 s on 16 vCPUs (AMD EPYC).", "HSE06 single point, 4 runs (cell with vacuum): from 31 s (12 atoms, 25 k-points) to 1.8 min (30 atoms, 9 k-points) on 16 vCPUs (AMD EPYC), summing to 4.2 min.", "Together these used 6.5 vCPU-hours.", "These runs were for 5 cuts of its faces together."]}}